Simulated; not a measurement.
{"formula": "MnV2O4", "space_group": "Fd-3m", "property": "the elastic constants, and the bulk, shear and Young's moduli", "method": {"name": "small strains, starting from the crystal as relaxed in vdW-DF3-opt2", "program": "VASP 6.6.1", "run_in": "vdW-DF3-opt2", "as_run": ["VASP strained the relaxed crystal, in vdW-DF3-opt2."], "in_general": "The cell is strained slightly along each independent direction, its atoms are relaxed, and the elastic constants are read from the stresses, in the ground state's own method and magnetic order. The moduli are Hill's means for a dense polycrystal at 0 K. They say how a perfect crystal gives at first, and nothing of when it yields or breaks. Our DFT code, VASP or ABINIT gives the forces and stresses, and our own scripts fit the constants to them. Outside our DFT code they also relax the atoms, and they correct VASP's stress for its cutoff.", "caveats": ["The ground state's runs didn't search the filling of the open d or f shell, so a state of lower energy, perhaps with a gap, may have been missed."]}, "notes": ["VASP strained the relaxed crystal, in vdW-DF3-opt2."], "caution": "Some of these results are doubtful; see the notes after them.", "structure": {"origin_choice": 2, "cell": {"a": 8.395}, "sites": [["Mn", "8a", 0.125, 0.125, 0.125], ["V", "16d", 0.5, 0.5, 0.5], ["O", "32e", 0.2605, 0.2605, 0.2605]], "relaxed_in": "vdW-DF3-opt2", "starting_structure": "a measured one from the Crystallography Open Database"}, "values": {"bulk_modulus_in_GPa": 174, "shear_modulus_in_GPa": 42, "Young's_modulus_in_GPa": 117}, "notes_on_the_results": {"notes": ["Elastic constants in GPa (atoms relaxed under strains of about 2%, averaged over magnetic domains): C₁₁ = 229, C₁₂ = 146, C₄₄ = 43.0.", "A polycrystal, by Hill's mean: bulk modulus 174 GPa, shear modulus 42.3 GPa, Young's modulus 117 GPa, Poisson's ratio 0.39.", "A strain moves atoms by up to 0.07 Å, so a constant may depend on the strain's size."]}, "run_times": {"this_calculation": ["The learned potential PET-OMat, finite-difference Hessian to precondition DFT's relaxation, 5 runs (14 atoms): 11 to 12 s each on 4 vCPUs (Intel Xeon), summing to 56 s.", "VASP, vdW-DF3-opt2 relaxation in a fixed cell for the elastic constants, 5 runs (14 atoms, 10×10×10 k-mesh, spin-polarised): from 18 min (3 steps) to 4.6 h (8 steps) on 16 vCPUs, summing to 9.8 h.", "VASP, vdW-DF3-opt2 single point for the elastic constants (14 atoms, 10×10×10 k-mesh, spin-polarised): 10 min on 16 vCPUs (Intel Xeon).", "Together these used 160 vCPU-hours."]}}